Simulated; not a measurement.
{"film": "amorphous In–Ga–Zn oxide (In:Ga:Zn = 4:2:3)", "defect": "one H in an oxygen vacancy", "method": "Plane-wave PAW DFT in VASP 6.6.1, with the potentials In_d, Ga_d_GW, Zn, O and H, at 450 eV, in a periodic amorphous cell of about 72 metal atoms, made self-consistent at the one k-point (¼, ¼, ¼). Each run begins with a rough one in PBEsol, which in a charged cell gives a BRMIX warning, as it starts from neutral atoms. Every run is a single point at a structure that r²SCAN relaxed in our DFT code, in a cell that a learned potential had quenched. A defect's structure is a minimum from a search about one site. It needn't be the lowest there, nor its charge the stable one. The cell has one defect for about 100 O, and a uniform background cancels any charge. Its O are matched to the perfect film's by the least movement, which also names any vacant site, and a distance from the defect is from the nearest of that site and its H. r²SCAN and LAK are meta-GGAs, and HSE06 is a screened hybrid. A shift is a core electron's binding energy, as XPS sees it, less its element's mean in the perfect cell. An initial-state shift has no hole, and is that of the depth of r²SCAN's 1s level, for the metals too. A shift with the hole comes from the cost in total energy of taking an electron from one atom's O 1s, In 3d, Ga 2p or Zn 2p shell and out of the cell, while the valence electrons relax, without spin, and the atoms and the other core electrons are held. That cost less the 1s level's depth is set against its mean over eight O, or two atoms of that metal, drawn at random from the perfect cell, and the difference is added to the initial-state shift. A defect's cell is aligned with the perfect one on the levels of the half of the atoms that lie furthest from the defect. The atoms described are any hydroxyl's O, the nearest metal to any H on metal and, where electrons are trapped, the nearby metal or pair of metals whose spheres gain most s electrons in r²SCAN. Beside an H, those must also match the metals that hold the electrons in our DFT code. If that leaves no O or no metal, the most changed one is added, which is that within 4 Å whose 1s level the defect moves most, up or down. In, Ga and Zn count as bonded to O within 2.65, 2.35 and 2.5 Å, and to H within 2.45, 2.2 and 2.25, and H to O within 1.3.", "film's_making": "The film is modelled by 6 cubic, periodic and stoichiometric cells of 168 atoms, with no surface and no hydrogen of their own. A learned potential cooled each from a melt, at 10 K/ps from 1,900 to 700 K, at no pressure. 2 more of this film's cells were dropped for beginning to crystallise. r²SCAN relaxed the cells to zero pressure, though a cube keeps a shear stress of about 1 GPa, and aged them: it put a vacancy (neutral, and +2) or a proton at each O, or a hydride beside each metal atom, relaxed, undid that and relaxed again, and kept any form that was over 0.04 eV lower with no O–O or metal–metal bond. A wider search can still find lower ones. A sputtered or ALD film isn't made so, and its structure may differ.", "known_errors": "An initial-state shift can have the wrong sign beside a defect: in our first 450 or so defects, r²SCAN's hole added 0.4 to 1.0 eV at a hydroxyl, and took 0.3 to 1.0 eV from a metal with trapped electrons, 0.2 ± 0.1 from a hydride's metal and 0.1 ± 0.2 from an O beside a vacancy. Beside a charged defect that was alone, with no free carriers, the shifts would be roughly 0.2 eV higher for each positive charge and lower for each negative one, which can be 100% of them, and that isn't added. The few drawn atoms leave the zero of the shifts with a hole unsure by about 0.04 eV, or 8% of a shift of 0.5 eV. In five defects' cells, a cutoff of 600 eV or four k-points moved r²SCAN's shifts by at most 0.01 eV, or 2% of their mean size. Between gases, such shifts were within about 5% of those of PySCF with all electrons, though each metal had only two or three gases. No larger cell was tried, and no second code has repeated a film.", "lab_check": "Against hydroxyls' measured O 1s shifts in eight crystalline hydroxides and oxyhydroxides, r²SCAN's were 14% (0.16 eV) off on average, mostly too small, which passes our bar of 25%. LAK's and HSE06's were 12% off. In amorphous InGaZnO₄, ZnGa₂O₄ and ZnAl₂O₄, seven separations of O 1s from a metal's line, less the same in that metal's own oxide, were 92% (0.23 eV) off in r²SCAN, which misses that bar, though the sources themselves scatter by 0.1 to 0.3 eV. The shifts of metal–metal bonds in GaSe and InSe had the right sign and were 33% too small, but are too few for a test. No shift at a vacancy or a hydride was checked.", "series": "XPS shifts: single H atoms in oxygen vacancies in amorphous In–Ga–Zn oxide (In:Ga:Zn = 4:2:3)", "cell": {"name": "cell 4, site 132, from a later search", "atoms_with_no_defect": "In32 Ga16 Zn24 O96", "side_Å": 12.96, "film's_density_g/cm³": 6.04}, "charge": "−1", "hydrogen_is": "H on metal", "metals_about_the_vacant_site_in_the_perfect_film": "In3Zn", "atoms_within_4_Å_of_the_defect_or_described_below,_by_their_numbers_in_this_cell,_xyz_in_Å": "the vacant site: 0.91 -1.49 0.79; H 167: 0.00 0.00 0.00; Zn 53: 1.00 -0.23 -1.19; In 6: 2.35 -2.81 0.55; In 24: -0.77 -2.53 0.95; In 21: -2.04 0.33 -0.27; O 121: -1.41 -0.64 1.80; O 100: 3.12 -1.16 1.75; O 86: 1.39 1.40 1.58; O 109: 0.59 1.71 -1.79; O 92: -1.83 -1.69 -0.81; In 0: 0.23 0.18 2.76; O 147: -1.57 2.07 0.83; In 23: 0.30 2.73 0.13; O 152: 1.17 -1.82 -2.22; O 118: 2.95 0.48 -0.99; Zn 63: 3.20 0.66 1.04; O 145: -0.65 -3.26 3.00; O 114: 1.24 -1.07 4.15; O 146: -0.94 -4.22 -0.38; O 134: -2.56 1.04 -2.16; In 31: 3.12 -2.19 3.60; O 91: 2.17 -4.69 -0.51; O 144: 4.16 -2.51 -0.74; In 8: -0.89 -2.81 -2.30; O 83: 3.38 -4.01 2.13; In 18: -1.23 2.49 -2.83", "about_this_form": ["In r²SCAN this form's highest filled level lies over the conduction edge or within 0.3 eV of it, so in a larger cell the band may take its electrons.", "Its H is bonded as at charge +1, and metals nearby trap the two further electrons. Except in Ga-rich films with no In, such forms nearly always lie over their site's form at +1 in HSE06, even with the Fermi level at the conduction edge."], "atoms": [{"line": "O 1s of atom 92", "is": "the most changed O within 4 Å", "neighbours_(and_how_many_O_each_metal_has)": "In at 2.09 Å (6 O), In at 2.10 Å (5 O), In at 2.22 Å (5 O)", "from_the_defect_Å": 2.62, "in_the_perfect_film": "In at 2.12 Å (6 O), In at 2.14 Å (5 O), In at 2.20 Å (6 O), Zn at 2.26 Å (5 O)", "moved_from_there_Å": 0.7, "initial-state_shift_in_r²SCAN_eV": -0.88, "of_which_the_change_from_the_perfect_film_eV": -0.5, "shift_with_the_hole_eV": {"r²SCAN": -1.25, "LAK": -1.27, "HSE06": -1.3}}, {"line": "Zn 2p of atom 53", "is": "the nearest metal to an H on metal", "neighbours": "O at 1.90, 2.07 and 2.08 Å; H at 1.57 Å; nearest metal In at 3.07 Å", "from_the_defect_Å": 1.57, "in_the_perfect_film": "O at 1.97, 2.04, 2.05, 2.26 and 2.26 Å; nearest metal In at 3.15 Å", "moved_from_there_Å": 0.39, "initial-state_shift_in_r²SCAN_eV": 0.37, "of_which_the_change_from_the_perfect_film_eV": 0.48, "shift_with_the_hole_eV": {"r²SCAN": -0.17, "LAK": -0.18, "HSE06": -0.25}}, {"line": "In 3d of atom 6", "is": "a metal with a share of the trapped electrons", "neighbours": "O at 2.16, 2.19, 2.24 and 2.24 Å; nearest metal In at 3.16 Å", "from_the_defect_Å": 1.96, "in_the_perfect_film": "O at 2.08, 2.13, 2.14, 2.14 and 2.17 Å; nearest metal In at 3.19 Å", "moved_from_there_Å": 0.32, "s_electrons_gained_in_r²SCAN": 0.13, "initial-state_shift_in_r²SCAN_eV": -0.13, "of_which_the_change_from_the_perfect_film_eV": 0.02, "shift_with_the_hole_eV": {"r²SCAN": -0.84, "LAK": -0.87, "HSE06": -0.93}}, {"line": "In 3d of atom 24", "is": "a metal with a share of the trapped electrons", "neighbours": "O at 2.15, 2.17, 2.18, 2.22 and 2.38 Å; nearest metal In at 3.16 Å", "from_the_defect_Å": 1.99, "in_the_perfect_film": "O at 2.10, 2.12, 2.16, 2.17, 2.20 and 2.21 Å; nearest metal Ga at 3.12 Å", "moved_from_there_Å": 0.28, "s_electrons_gained_in_r²SCAN": 0.06, "initial-state_shift_in_r²SCAN_eV": -0.26, "of_which_the_change_from_the_perfect_film_eV": 0.29, "shift_with_the_hole_eV": {"r²SCAN": -0.89, "LAK": -0.94, "HSE06": -0.97}}], "other_atoms_within_4_Å": {"columns": "the atom (and its neighbours), its distance from the defect in Å, its initial-state shift in r²SCAN, and the change in that from the perfect film, in eV", "rows": ["In 21 (5 O and 1 H, was 5 O) 2.08 -0.42 -0.20", "O 121 (In4) 2.38 -0.20 -0.03", "O 100 (In2Zn2) 2.43 -0.59 -0.08", "O 86 (In2Zn2) 2.53 -0.22 0.04", "O 109 (In3Zn) 2.55 -0.12 -0.20", "In 0 (4 O, was 5 O) 2.67 0.29 0.09", "O 147 (In2Zn) 2.72 -0.60 -0.05", "In 23 (5 O, was 6 O) 2.75 -0.01 0.21", "O 152 (InZn2, was In2Zn2) 3.04 -0.42 0.12", "O 118 (In2Zn2) 3.15 0.32 0.07", "Zn 63 (5 O) 3.15 -0.31 -0.02", "O 145 (In2Ga) 3.23 -0.47 -0.18", "O 114 (In4) 3.40 0.58 -0.02", "O 146 (In3Zn) 3.50 -0.10 -0.36", "O 134 (In3) 3.51 -0.49 -0.04", "In 31 (6 O) 3.64 0.06 0.03", "O 91 (In3) 3.67 -0.37 -0.20", "O 144 (In2Ga) 3.72 0.14 -0.15", "In 8 (6 O) 3.73 -0.46 -0.10", "O 83 (In3Ga) 3.77 -0.32 -0.17", "In 18 (6 O) 3.97 -0.34 -0.08"]}, "initial-state_shifts_in_r²SCAN_of_the_cell's_95_O": {"mean_change_from_the_perfect_film_of_the_15_within_4_Å_eV": -0.12, "greatest_eV": {"here": 0.83, "at_the_same_sites_in_the_perfect_film": 0.89}, "number_over_+0.8_eV": {"here": 1, "at_the_same_sites_in_the_perfect_film": 2}}, "rough_addition_to_the_shifts_beside_the_defect_if_it_were_alone,_with_no_background_or_free_carriers,_as_a_point_charge_in_the_film's_calculated_static_permittivity_eV": -0.2, "mean_seconds_for_one_hole_on_16_vCPUs,_with_the_last_two_starting_from_r²SCAN's_orbitals": {"the start in PBEsol": 275, "r²SCAN": 442, "LAK": 536, "HSE06": 2911}, "run_times": ["r²SCAN ground state, with core levels and field gradients, in VASP, 2 runs (168 atoms): 431 to 531 s each on 16 vCPUs (AMD EPYC).", "single points with a core hole in r²SCAN, then LAK, then HSE06, in VASP, 4 runs (168 atoms): 3,697 to 5,317 s each on 16 vCPUs (AMD EPYC).", "LAK ground state, with core levels and field gradients, in VASP (168 atoms): 634 s on 16 vCPUs (AMD EPYC).", "HSE06 ground state, with core levels and field gradients, in VASP (168 atoms): 2,717 s on 16 vCPUs (AMD EPYC)."]}